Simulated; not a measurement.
{"formula": "Ba2V3O9", "space_group": "P2_1", "property": "a calculation that gave no result", "of": {"calculation": "a search for hops corrected by DFT", "settings": {"ion": "Ba", "by": "interstitial", "directions": 1}}, "method": {"name": "a search for hops corrected by DFT, for the crystal as relaxed in r²SCAN+U (U = 1 eV on V)", "program": "UPET 0.3.1, and the DFT code"}, "notes": ["The remaining notes are on the crystal's structure and ground state.", "r²SCAN+U can choose the wrong magnetic order, or give one to a crystal that really has none.", "A U can give moments to a compound with one d electron that really has none, as it does the metal SrVO₃, and VO₂, whose ions really pair."], "caution": "The crystal's structure or ground state is in some doubt; see the notes after the results.", "structure": {"cell": {"a": 8.344, "b": 5.884, "c": 9.366, "beta": 114.53}, "sites": [["Ba", "2a", 0.2045, 0, 0.0903], ["Ba", "2a", 0.2039, 0.5315, 0.7326], ["V", "2a", 0.0834, 0.5012, 0.3088], ["V", "2a", 0.4862, 0.5062, 0.183], ["V", "2a", 0.4771, 0.2289, 0.4909], ["O", "2a", 0.0095, 0.7384, 0.2003], ["O", "2a", 0.018, 0.2817, 0.1809], ["O", "2a", 0.0165, 0.9643, 0.5718], ["O", "2a", 0.2771, 0.5128, 0.0491], ["O", "2a", 0.3224, 0.5056, 0.425], ["O", "2a", 0.3397, 0.0113, 0.4253], ["O", "2a", 0.3788, 0.9902, 0.9074], ["O", "2a", 0.4818, 0.7605, 0.7019], ["O", "2a", 0.4738, 0.2537, 0.7018]], "relaxed_in": "r²SCAN+U (U = 1 eV on V)", "starting_structure": "a measured one from the Crystallography Open Database"}, "ground_state": {"method": "r²SCAN+U", "program": "dft", "energy_above_hull_meV_per_atom": 0, "magnetic_order": "antiferromagnetic"}, "notes_on_the_results": {"notes": ["No barrier is given for interstitial Ba, since one candidate hop's saddle wasn't reached or wasn't sought, and the learned potential's rough energy halfway along it, 0.42 eV in this supercell, leaves open that this hop gives a lower path, once 0.25 eV is allowed for that energy's error. The search ran in the learned potential PET-OMat, in a supercell of 56 atoms that repeats every 9.6 Å, with the crystal's lattice held. The interstitial is made by adding Ba²⁺, against a uniform background charge. As the potential relaxes it in this supercell, without DFT, the interstitial can rest in several forms. Form A is at (0.14, 0.09, 0.50), with 6 O at 2.44 to 2.85 Å, 2 more O at 2.92 to 3.01 Å and 4 V at 3.09 to 3.43 Å (1 atom of O has moved 1.0 Å). Form B, which is 0.05 eV higher, is at (0.14, 0.92, 0.50), with 6 O at 2.44 to 2.84 Å, 2 more O at 2.95 to 3.00 Å and 4 V at 3.10 to 3.45 Å (1 atom of O has moved 1.5 Å). In r²SCAN+U, form B is the lowest, and form A is 0.13 eV higher. Energies are counted from the interstitial's lowest form, and the potential's values, in the same supercell, are in brackets. Those values, all of the potential's other figures below and the lengths of the hops come from structures that the potential relaxed and DFT didn't. The potential's figures are counted from its own lowest form, which it puts 0.05 eV below the one that is lowest in r²SCAN+U. The interstitial's hops calculated in r²SCAN+U are one from form B to form A, in which 2 atoms move together, by 3.29 and 3.05 Å, with its saddle at 1.40 eV (1.66); one from form A to form A, of 3.78 Å in the ab plane, at 1.47 eV (1.68); one from form B to form B, of 3.77 Å in the ab plane, at 1.48 eV (1.67); one from form B to form A, of 3.07 Å in the ab plane, at 1.48 eV (1.67); one from form A to form A, of 5.88 Å along b, at 1.49 eV (1.69); one from form B to form A, of 4.58 Å in the ab plane, at 1.50 eV (1.68); one from form B to form B, of 5.88 Å along b, at 1.51 eV (1.69). The potential's own energies, on structures that it relaxed and DFT didn't, give 1.67 eV in this supercell. Taken as they stand, DFT's give a path along b at 1.47 eV. That figure is at best an upper limit, and doesn't count as a value. The potential's own figures are also in doubt, since the top of a hop that may decide the barrier changes from 1.70 to 1.39 eV between supercells of 56 and 224 atoms. Within one search, any second potential only recalculates the energies, with no atom moved, and its figures aren't given here.", "The remaining notes are on the crystal's structure and ground state.", "In rougher runs, whose k-points may differ, another magnetic order lies only 2.5 meV per magnetic atom above the one that is given, and has a gap in r²SCAN+U that is about 0.4 eV narrower."]}, "run_times": {"this_calculation": ["The learned potential PET-OMat, relaxations and nudged elastic bands for an interstitial's hops, then single points of the smaller cell in MACE-MPA-0 (57 atoms, at least 17 paths, minima and saddles relaxed again with 225 atoms): 2.1 h on 16 vCPUs (AMD EPYC).", "The learned potential PET-OMat, finite-difference Hessian to precondition DFT's steps, 9 runs (57 atoms): 30 to 38 s each on 4 vCPUs (AMD EPYC), summing to 5.0 min.", "r²SCAN+U single point, 75 runs (57 atoms, 1 k-point, spin-polarised, charged cell): 20 s to 2.8 min each on 4 vCPUs (AMD EPYC), summing to 57 min.", "Together these used 38 vCPU-hours."]}}